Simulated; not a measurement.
{"formula": "PbS", "space_group": "Fm-3m", "property": "a dopant's or impurity's charge states, levels and formation energy", "of": {"defect": "interstitial Mn"}, "series": ["Guests between the atoms in PbS (Fm-3m)", "Mn between the atoms in different crystals"], "results": {"r²SCAN+rVV10": {"method": {"name": "r²SCAN+rVV10 supercell at one k-point, searched from several starting structures in PBEsol, corrected for its size, and set against HSE06's band edges, with the energies of the states that are stable or nearly so from a larger supercell of 128 atoms at four k-points", "program": "VASP 6.6.1 for the supercells and the alignment of the band edges, and our DFT code for the host's permittivities, gap in HSE06 and competing phases, with our own scripts for the search, the relaxations and the size correction", "known_error": "As it's run here, against 10 measured levels of interstitials (all in Si or Ge), this method was 0.08 eV off on average, or 7% of the gap (18% at worst), where guessing mid-gap is 27% off. Any that it didn't find in the gap (2) count as at its edge. That passed our mark. For impurities of all sorts it missed our pass mark in Ge, since it lacked over a fifth of the levels and it often mistook the change from one guest to another: 29 levels were 24% of the gap off on average, and mostly too high. The tests of the method as it's run here weren't blind: the calculation, and our rules for which values count, were refined after results on those cases had been seen, though nothing was fitted to them. Formation energies were checked only for 8 interstitial 3d metals in Si, and were 0.43 eV (16%) from measured ones on average, and mostly too low.", "formation_energies": "They are VASP's, all lowered by 0.01 eV, which is our DFT code's difference from it on single points at a charge of +2, each with its own elements. That is because VASP's PAW files here are lighter."}, "values": {"host_band_gap_in_HSE06_eV": 0.8, "stable_charges": [2, 1], "further_charges_may_be_stable": true, "transition_levels": [{"charges": "+2/+1", "above_valence_band_eV": null, "below_conduction_band_eV": null}], "formation_energy_with_fermi_level_at_valence_band_top_eV": {"+2": 0.26, "+1": null}, "formation_energy_with_fermi_level_in_mid_gap_eV": 1.06, "growth_for_these_energies": {"favours_the_defect": "most", "chemical_potentials_from_elements_at_0_K_eV": {"Mn": -0.99}, "in_equilibrium_with": ["elemental Pb", "solid MnS from the Materials Project"]}, "unpaired_electrons": {"+2": 5}}, "bader_charges": {"method": "Bader's partition of r²SCAN+rVV10's density in our DFT code, on VASP's structures and spins, in units of e. They are usually much smaller than formal charges.", "by_the_cell's_charge": {"+2": {"guest": 1.11, "nearest_neighbours": [{"element": "S", "count": 4, "mean_charge": -1.08, "in_the_perfect_crystal": -1.06}]}}}, "second_code": {"method": "Our DFT code repeated the stable states in r²SCAN+rVV10 as single points on VASP's structures and spins, with its own PAW files and its own energies of the elements. It then searched each for a lower electronic state, with the spin free and the atoms held. The structures, the band edges, any change in a larger supercell and any hydrogen-like estimate are taken from the first calculation, so those aren't checked.", "formation_energy_from_the_elements_in_mid_gap": {"VASP_eV": 0.08, "dft_eV": 0.07}, "search_by_charge": {"+2": "It found no state more than 0.05 eV lower."}}}, "HSE06": {"method": {"name": "HSE06 supercell at one k-point, with the atoms relaxed from where r²SCAN+rVV10 left them after a search in PBEsol, and corrected for its size, with r²SCAN+rVV10's changes of energy in a larger supercell of 128 atoms at four k-points", "program": "Our DFT code, after the semilocal runs in VASP 6.6.1, with our own scripts for the search, the relaxations and the size correction", "known_error": "As it's run here, against 9 measured levels of interstitials (all in Si or Ge), this method was 0.13 eV off on average, or 12% of the gap (28% at worst), where guessing mid-gap is 26% off. Any that it didn't find in the gap (2) count as at its edge. That missed our pass mark, since it lacked over a fifth of the levels. It gave no value for 1 more. For impurities of all sorts it missed our pass mark in Ge, since it lacked over a fifth of the levels and it often mistook the change from one guest to another: 30 levels were 24% of the gap off on average, and mostly too high. The tests of the method as it's run here weren't blind: the calculation, and our rules for which values count, were refined after results on those cases had been seen, though nothing was fitted to them."}, "values": {"host_band_gap_eV": 0.8, "stable_charges": null, "transition_levels": [{"charges": "+2/+1", "above_valence_band_eV": null, "below_conduction_band_eV": null}, {"charges": "+1/0", "above_valence_band_eV": null, "below_conduction_band_eV": null}]}}, "DD-RSH-CAM": {"method": {"name": "DD-RSH-CAM supercell at one k-point, with the atoms relaxed from where r²SCAN+rVV10 left them after a search in PBEsol, and corrected for its size, with r²SCAN+rVV10's changes of energy in a larger supercell of 128 atoms at four k-points", "program": "Our DFT code, after the semilocal runs in VASP 6.6.1, with our own scripts for the search, the relaxations and the size correction", "known_error": "As it's run here, against 9 measured levels of interstitials (all in Si or Ge), this method was 0.23 eV off on average, or 20% of the gap (54% at worst), and mostly too high, where guessing mid-gap is 26% off. Any that it didn't find in the gap (2) count as at its edge. That missed our pass mark, since it lacked over a fifth of the levels. It gave no value for 1 more. For impurities of all sorts it missed our pass mark in Ge, since it lacked over a fifth of the levels and it often mistook the change from one guest to another: 30 levels were 23% of the gap off on average, and mostly too high. The tests of the method as it's run here weren't blind: the calculation, and our rules for which values count, were refined after results on those cases had been seen, though nothing was fitted to them."}, "values": {"host_band_gap_eV": 0.59, "stable_charges": null, "transition_levels": [{"charges": "+2/+1", "above_valence_band_eV": null, "below_conduction_band_eV": null}, {"charges": "+1/0", "above_valence_band_eV": null, "below_conduction_band_eV": null}]}}}, "agreement": "This defect has settled charges or levels only in r²SCAN+rVV10, so no other functional confirms them.", "formation_energy_from_the_elements_in_mid_gap": {"about": "The guest comes from its element at 0 K, and any atom that it replaces returns to its own, so no compound limits their chemical potentials. The Fermi level is in the middle of HSE06's gap, and each method has its own lowest charge there. The elements have r²SCAN's structures and magnetic orders in each method, but for weak moments and moves worth under 0.05 eV, and any change that r²SCAN found in a larger supercell is added in each. Unless it's noted otherwise, the r²SCAN and rev-vdW-DF2 values are VASP's, shifted by our DFT code's difference from it on single points in r²SCAN. The HSE06 value comes from the same code and supercells as its levels, with no dispersion forces. The rev-vdW-DF2 value comes from single points in VASP on r²SCAN's structures and spins, at each charge within 0.5 eV of the lowest in r²SCAN. HSE06's and rev-vdW-DF2's formation energies haven't been checked against measurements.", "r²SCAN+rVV10": {"program": "VASP, shifted towards our DFT code", "charge": 2, "energy_eV": 0.07}, "HSE06": {"no_value": "It isn't settled in this method."}, "rev-vdW-DF2": {"program": "VASP, shifted towards our DFT code", "charge": 2, "energy_eV": 0.85}, "agreement": {"on_the_sign": "too near zero to tell", "spread_eV": 0.78, "spread_as_percent_of_the_mean_size": 170}}, "explaining_quantities": {"about": "These are for the first supercell, and the charges that came out stable, except those whose energy is only an estimate. Each functional relaxes from the last one's structure, and stops once it's predicted to gain under 8 meV more (16 in r²SCAN, after its first step), so distances may be a few hundredths of an Å off its own minimum, or still the last one's. One k-point can split bonds that should be equal, by as much as 6% for a soft centre in a narrow gap, and so a splitting of that size doesn't show a real distortion. A guest's move off its site may be false too. Orbitals are Kohn–Sham ones at the supercell's one k-point, which misses the band edges, and count from that functional's own valence-band top with no correction for the cell's charge, so they aren't transition levels. The nearest atoms needn't all be bonded.", "host_band_edges_on_r²SCAN+rVV10's_structure_with_the_mean_potentials_aligned": {"r²SCAN+rVV10": {"valence_band_top_eV": 0.0, "conduction_band_bottom_eV": 0.6}, "HSE06": {"valence_band_top_eV": -0.15, "conduction_band_bottom_eV": 0.66}}, "host_static_permittivity_in_r²SCAN_principal_values": [217.1, 217.1, 217.1], "r²SCAN+rVV10": {"moments_and_shares": "within VASP's atomic spheres", "by_charge": {"+2": {"nearest_atoms_Å": {"S": [2.42, 2.42, 2.43, 2.43], "Pb": [2.97, 2.97, 2.97, 2.97]}, "largest_move_of_a_host_atom_Å": 0.41, "the_cell's_moment_μB": 5, "moment_on_the_guest_μB": 4.15, "highest_filled_orbital": {"eV": -0.36, "percent_on_the_guest": 4}, "lowest_empty_orbital": {"eV": 0.83, "percent_on_the_guest": 2}}}}, "HSE06": {"moments_and_shares": "Hirshfeld's and Voronoi's, in our DFT code", "by_charge": {"+2": {"is_settled": false, "nearest_atoms_Å": {"S": [2.44, 2.45, 2.45, 2.45], "Pb": [2.97, 2.98, 2.98, 2.98]}, "largest_move_of_a_host_atom_Å": 0.42, "the_cell's_moment_μB": 5, "moment_on_the_guest_μB": 4.32, "highest_filled_orbital": {"eV": -0.42, "percent_on_the_guest": 1}, "lowest_empty_orbital": {"eV": 1.06, "percent_on_the_guest": 2}}}}, "DD-RSH-CAM": {"moments_and_shares": "Hirshfeld's and Voronoi's, in our DFT code", "by_charge": {"+2": {"is_settled": false, "nearest_atoms_Å": {"S": [2.48, 2.48, 2.48, 2.48], "Pb": [2.98, 2.99, 2.99, 2.99]}, "largest_move_of_a_host_atom_Å": 0.43, "the_cell's_moment_μB": 5, "moment_on_the_guest_μB": 4.51, "highest_filled_orbital": {"eV": -0.47, "percent_on_the_guest": 1}, "lowest_empty_orbital": {"eV": 0.84, "percent_on_the_guest": 2}}}}}, "structure": {"host": {"relaxed_in": "r²SCAN+rVV10", "relaxed_by": "our DFT code", "cell": {"a": 5.942}, "sites": [["Pb", "4a", 0, 0, 0], ["S", "4b", 0.5, 0.5, 0.5]], "starting_structure": "a measured one from the Crystallography Open Database"}, "defect_in_r²SCAN+rVV10": {"supercell_vectors_Å": [[8.913, 0.0, -8.913], [0.0, 8.913, -8.913], [8.913, 8.913, 0.0]], "the_16_nearest_atoms_from_the_guest_by_charge_Å": {"+2": [["S", -1.41, -1.36, -1.42], ["S", 1.42, -1.36, 1.42], ["S", -1.41, 1.38, 1.41], ["S", 1.41, 1.38, -1.41], ["Pb", -1.72, -1.73, 1.69], ["Pb", 1.69, -1.73, -1.72], ["Pb", 1.72, 1.71, 1.72], ["Pb", -1.72, 1.7, -1.73], ["Pb", -1.5, 4.44, 1.48], ["Pb", 1.48, 4.44, -1.5], ["Pb", -1.5, 1.48, 4.45], ["Pb", 4.45, 1.48, -1.51], ["Pb", 1.48, -1.51, 4.46], ["Pb", 4.46, -1.51, 1.48], ["Pb", -4.46, 1.49, 1.49], ["Pb", 1.49, 1.49, -4.47]]}}}, "notes": {"on all the methods": ["Charges from +3 to +1 were calculated, in a supercell of 54 atoms whose images lie 12.6 Å apart. There, at one mean-value k-point, away from Γ, VASP relaxed 60 defect structures with PBEsol, and then, with r²SCAN+rVV10, the best at each charge that the defect held. A relaxation stops, often at its first step in the second functional, once it is predicted to gain under 4 meV more in the first or 8 meV in the second (16 after its first step), and that gain is counted. One that runs out of steps may have up to 50 meV left. The size correction (after Kumagai and Oba) uses a static permittivity of over 200. Of the structures in PBEsol, 40 began from random places, at charges of +2 and +1, and 14 of these came to no usable end. An earlier best structure at each such charge was also relaxed further in PBEsol, towards a tolerance of 0.2 meV. Where PBEsol left other forms near the best there, the lowest few were relaxed in r²SCAN+rVV10 too. That stage found no clearly lower state that is counted.", "Only its likeliest places and some random ones were calculated, so a lower one may have been missed.", "A guest that takes a host atom's site, and leaves that atom between the others, can count as this defect too, but the search often misses such forms. The values aren't compared with those of the two as separate defects, which may cost less.", "Only the nearest neighbours are listed, so longer bonds may be left out.", "Every value leaves out spin–orbit coupling, which in r²SCAN+rVV10 narrows the host's gap by 0.48 eV (82%).", "The host was relaxed with its symmetry kept. On a coarser k-mesh that both codes took, VASP's gap with the supercell's PAW files differs from our DFT code's in HSE06 by +0.011 eV (+1.4%), and in DD-RSH-CAM by +0.051 eV (+8.7%). The conduction-band bottom is set by our DFT code's gap, so depths below it from VASP's cells would change by as much against VASP's own.", "DD-RSH-CAM's share of exact exchange comes from the electronic permittivity in r²SCAN, and wasn't made self-consistent. Fitted to the screening in the random-phase approximation on r²SCAN's bands, its inverse range is 1.22 Å⁻¹.", "Spin–orbit coupling closes the host's gap in r²SCAN, or nearly does, and may invert its bands, so that gap's change may understate how far the edges move.", "The search can still miss a lower structure. In 91 settled defects of a random sample, twelve further random starting structures at each charge that they held lowered the least energy at some Fermi level by over 0.1 eV in 11, in r²SCAN's first supercell. The median of those falls was 0.4 eV (17% of the gap), and the largest 1.9 eV. Counting unstable charges too, 27 of 424 states fell by over 0.1 eV. This record's search had one more round than was tested there, and how often that still misses a structure wasn't measured.", "To scale any error here, 0.1 eV is 12% of this crystal's gap in HSE06. The tests and other runs of ours that the methods' notes cite mostly used earlier builds of the programs."], "on r²SCAN+rVV10": ["Aligned by the mean electrostatic potential, HSE06's valence-band top lies 0.15 eV below r²SCAN+rVV10's, and its conduction-band bottom 0.06 eV above r²SCAN+rVV10's, whose gap is 0.60 eV with the supercell's settings. Unless it is said below, a deep level stays put while those edges move, so its depth changes by that edge's shift.", "With r²SCAN+rVV10, VASP also relaxed the states that are stable or nearly so in a larger supercell, of 128 atoms whose images lie 16.8 Å apart, and corrected them likewise. That changed their energies by −0.05 eV at +2 and +0.15 eV at +1. In that cell they and the perfect crystal were last relaxed with four k-points in place of one, which by itself changed their energies by up to 0.01 eV, except that a state with a trapped or a widely spread carrier kept one, and takes that change from a state without it. The results include those changes, while the structures are the first cell's. Any other charge takes the change of the nearest one that was repeated. Counting from the valence-band top, the first cell alone gave (+2/+1) not settled; (+1/0) not settled.", "The level (+2/+1) isn't given: a further electron may well be held like the one before it, but this method can't show how deeply. It isn't known whether the defect can turn negative.", "At a charge of +2, with five unpaired electrons and 92% of the atoms' spin on one Mn, it has 4 S at 2.43 Å.", "From its element at 0 K, whatever else that would form, it costs 0.99 eV less.", "Where Mn has a partly filled d or f shell, its levels are less sure, since r²SCAN misplaces such a shell.", "These further numbers aren't settled. By r²SCAN+rVV10's own states, at +3, +2 and +1, (+2/+1) lies 0.38 eV inside the conduction band. A carrier in a wide orbital is counted from its band edge there, and moves with it from r²SCAN to HSE06. The energy of so spread an electron depends on the cell. At its one k-point, the perfect crystal's lowest empty level lies 0.33 eV above the conduction-band bottom.", "Whether a charge more negative than +1 is stable isn't known, since that turns on an energy that this method can't give.", "These numbers aren't settled, and are only for information. With the Fermi level at the valence-band top, the formation energy came out at 1.06 eV or less at a charge of +1 and 1.86 eV or less at 0. A bound isn't a run's energy, but that of the next charge with a weakly bound carrier added.", "The chemical potentials rest on energies at 0 K in r²SCAN+rVV10, by our DFT code, of the elements, the host and any competing phases, each relaxed within its symmetry and searched for lower magnetic states in small cells. Those phases were picked from lists of known and predicted crystals by earlier calculations and learned potentials' estimates, so one may have been missed. Unmeasured cells that seem to be only the host with a little of the guest weren't counted."], "on HSE06": ["Our DFT code then relaxed the perfect cell and two of the defect's structures in HSE06, on the same lattice but without dispersion forces. The perfect cell's atoms hardly moved. The valence-band top is the perfect cell's highest level, moved by HSE06's step from its k-point to the true top, and the gap of 0.8 eV is HSE06's by our DFT code.", "At each structure's end our DFT code searched for a lower electronic state, with the net spin free. The atoms were held in that search, so it can miss a state that is lower only once they have moved. For the states that count it found none more than 0.03 eV lower.", "With r²SCAN+rVV10, VASP also relaxed the states that are stable or nearly so in a larger supercell, of 128 atoms whose images lie 16.8 Å apart, and corrected them likewise. That changed their energies by −0.05 eV at +2 and +0.15 eV at +1. In that cell they and the perfect crystal were last relaxed with four k-points in place of one, which by itself changed their energies by up to 0.01 eV, except that a state with a trapped or a widely spread carrier kept one, and takes that change from a state without it. HSE06 wasn't run in that cell, and its energies at those charges are given the same changes. Any other charge takes the change of the nearest one that was repeated.", "As the Fermi level rises through the gap, the defect's charge seems to go from +2 to +1, then 0. (+2/+1) isn't settled: at a charge of +1, a further electron may well be held like the one before it, but this method can't show by how much. (+1/0) isn't settled: at a charge of +1, a further electron may well be held like the one before it, but this method can't show by how much. It isn't known whether the defect can turn negative.", "Counting from the valence-band top, the study from r²SCAN+rVV10's energies, in the same gap, has (+2/+1) not settled; (+1/0) not settled. Not all of that study's levels are settled.", "At a charge of +2, with five unpaired electrons and 86% of the atoms' spin on one Mn, it has 4 S at 2.45 Å and 4 Pb at 2.97 Å.", "The defect's own relaxation in HSE06 gained 0.02 eV at +2 and 0.02 eV at +1.", "Where Mn has a partly filled d or f shell, its levels are less sure, since its starting structures and spins come from semilocal functionals, and a hybrid too can misplace such a shell.", "These further numbers aren't settled. By HSE06's own states, at +2 and +1, (+2/+1) lies 0.31 eV inside the conduction band. The energy of so spread an electron depends on the cell. At its one k-point, the perfect crystal's lowest empty level lies 0.35 eV above the conduction-band bottom, and the electron gains up to 0.09 eV by exchange with itself."], "on DD-RSH-CAM": ["Our DFT code then relaxed the perfect cell and two of the defect's structures in DD-RSH-CAM, on the same lattice but without dispersion forces. The perfect cell's atoms hardly moved. The valence-band top is the perfect cell's highest level, moved by DD-RSH-CAM's step from its k-point to the true top, and the gap of 0.6 eV is DD-RSH-CAM's by our DFT code. DD-RSH-CAM's share of exact exchange falls from 100% at short range to 7% at long range, which is the inverse of the crystal's electronic permittivity, and is half way between at 0.4 Å.", "At each structure's end our DFT code searched for a lower electronic state, with the net spin free. The atoms were held in that search, so it can miss a state that is lower only once they have moved. For the states that count it found none more than 0.03 eV lower.", "With r²SCAN+rVV10, VASP also relaxed the states that are stable or nearly so in a larger supercell, of 128 atoms whose images lie 16.8 Å apart, and corrected them likewise. That changed their energies by −0.05 eV at +2 and +0.15 eV at +1. In that cell they and the perfect crystal were last relaxed with four k-points in place of one, which by itself changed their energies by up to 0.01 eV, except that a state with a trapped or a widely spread carrier kept one, and takes that change from a state without it. DD-RSH-CAM wasn't run in that cell, and its energies at those charges are given the same changes. Any other charge takes the change of the nearest one that was repeated.", "As the Fermi level rises through the gap, the defect's charge seems to go from +2 to +1, then 0. (+2/+1) isn't settled: at a charge of +1, a further electron may well be held like the one before it, but this method can't show by how much. (+1/0) isn't settled: at a charge of +1, a further electron may well be held like the one before it, but this method can't show by how much. It isn't known whether the defect can turn negative.", "Counting from the valence-band top, the study from r²SCAN+rVV10's energies, in HSE06's gap of 0.8 eV, has (+2/+1) not settled; (+1/0) not settled. Not all of that study's levels are settled.", "At a charge of +2, with five unpaired electrons and 90% of the atoms' spin on one Mn, it has 4 S at 2.48 Å and 4 Pb at 2.99 Å.", "In DD-RSH-CAM some of the charge is in a band at a charge of +1, so that state is left out.", "The defect's own relaxation in DD-RSH-CAM gained 0.05 eV at +2.", "Where Mn has a partly filled d or f shell, its levels are less sure, since its starting structures and spins come from semilocal functionals, and a hybrid too can misplace such a shell.", "These further numbers aren't settled. A state at a charge of +1 isn't counted, since some of the charge is in a band. If it is counted, then by DD-RSH-CAM's own states, at +2 and +1, (+2/+1) lies 0.29 eV inside the conduction band. The energy of so spread an electron depends on the cell. At its one k-point, the perfect crystal's lowest empty level lies 0.37 eV above the conduction-band bottom, and the electron gains up to 0.12 eV by exchange with itself."]}, "run_times": ["HSE06 single point, with a search for lower states, in our DFT code (54 atoms): 403 s on 8 vCPUs (Intel Xeon).", "HSE06 relaxation, with a search for lower states, in our DFT code, 3 runs (54 to 55 atoms): 96 to 1,011 s each on 8 vCPUs (AMD EPYC, Intel Xeon).", "HSE06 band edges of the host in our DFT code (2 atoms): 17 s on 16 vCPUs (AMD EPYC).", "DD-RSH-CAM single point, with a search for lower states, in our DFT code (54 atoms): 337 s on 8 vCPUs (Intel Xeon).", "DD-RSH-CAM relaxation, with a search for lower states, in our DFT code, 3 runs (54 to 55 atoms): 187 to 1,204 s each on 8 vCPUs (AMD EPYC, Intel Xeon).", "DD-RSH-CAM band edges of the host in our DFT code (2 atoms): 12 s on 16 vCPUs (Intel Xeon).", "HSE06 single point of a reference in our DFT code (29 atoms): 716 s on 8 vCPUs (AMD EPYC).", "r²SCAN+rVV10 single point, with a search for lower states, in our DFT code, 2 runs (54 to 55 atoms): 44 to 56 s each on 8 vCPUs (AMD EPYC).", "r²SCAN+rVV10 single point of a reference in our DFT code (29 atoms): 79 s on 8 vCPUs (AMD EPYC)."]}